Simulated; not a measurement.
{"material": "amorphous SiO₂/largely crystalline HfO₂ with an oxide layer of 50% Al and 50% Dy, at 3.6×10¹⁴ cations/cm²", "family": "thinner and thicker dipole layers between amorphous silica and largely crystalline hafnia", "design": {"dopant": "Al", "codopant": "Dy", "share": 50, "cations": 4}, "added_cations_1e14_per_cm2": {"Al": 1.81, "Dy": 1.81}, "method": "Learned potentials made this structure. NEP89 quenched the two films, and PET-MAD relaxed them, and then, with every mass set to 25 u, melted the middle of the stack at 5000 K, held it at 3200 K for 4.5 ps, cooled it to 1400 K in 9 ps and then to 100 K, and relaxed it. r²SCAN in our DFT code at 500 eV (PAW, Γ point, dipole correction) then relaxed it for up to 12 steps, towards 0.12 eV/Å. Atoms tagged 0 stayed where the potentials put them, and those tagged 2 moved as one body. The undoped stacks' and crystalline oxides' values were calculated beforehand in our DFT code, with the same PAW files. A threshold shift is the vacuum step of a blank, which is the same stack with a layer of HfO₂, less this stack's. The learned potential is poor for open 4f shells, so it melted Y in place of Dy, and only the DFT relaxation tells the two apart. There Dy is trivalent, with its 4f electrons held in the core, so their levels are left out of the gap. The blank's layer has as many cations as this one. What HSE06 adds to the blank is taken from a blank with eight. No cell was tested for whether bonds still join the silica to the hafnia.", "check_against_measurements": "At this dose the method failed its check. With La, Al and Y, mean shifts from the blank were 0.165 V off, where predicting no shift gives 0.166, though the three came out in the measured order. From the stack with no layer, which wasn't the check's zero, they were 0.05 V off. The measured values were interpolated or scaled from other doses, and the other elements and quantities are unchecked at this one. Measured with Al alone, in other stacks: +40 mV for each 10¹⁴/cm² (Suarez-Segovia et al., IEEE Electron Device Letters), and +0.12 V for 0.56 nm of its oxide (Zheng et al., IEEE Transactions on Electron Devices, 2022). Measured with Dy alone, in other stacks: about −0.25 V from a 1 nm cap, of which an unknown share reached the interface (Van Elshocht et al., Journal of Vacuum Science and Technology B 27, 209, 2009).", "limits": "There is no silicon channel, gate metal or fixed charge, and the layer was put at the interface by hand. The potentials have no explicit long-range electrostatics. PET-MAD's energies favour large dipoles more than r²SCAN's do, so it probably exaggerates differences between layers. The slab's free faces can set its gap. The melt's height is fixed by an assumed volume for each oxide, which the added thickness mostly repeats.", "note": "This is one small glass. Its step scatters from glass to glass by 0.6 to 1.2 V, depending on the layer, so only the mean of many is a prediction. A state's shares are as our DFT code divides it among the atoms, and another division would give other shares.", "caution": "Some of these results are doubtful; see the notes after them.", "zero_of_the_shifts": "The blank only adds HfO₂ to HfO₂, which should shift nothing, yet its vacuum step lies 0.21 ± 0.05 V from that of the stack with no layer, for an unknown cause. So the zero of these shifts is unsure by about that much, and those from the blank were mostly more negative than the measured ones. This layer's mean shift is negative from the blank and positive from the stack with no layer, so the calculation doesn't show which way it moves a threshold.", "threshold_shift_of_all_cells_V": {"mean": -0.112, "standard_error": 0.088, "cells": 124, "mean_from_the_stack_with_no_layer": 0.103}, "r2SCAN": {"vacuum_step_hafnia_less_silica_eV": -1.994, "slab_gap_eV": 3.827, "highest_filled_state_shares": {"O": 0.95, "Si": 0.02, "Hf": 0.01, "Dy": 0.02, "Al": 0.0}, "lowest_empty_state_shares": {"O": 0.4, "Si": 0.0, "Hf": 0.6, "Dy": 0.0, "Al": 0.0}, "threshold_shift_V": 0.288, "largest_force_left_eV_per_angstrom": 0.117, "dopants": {"Al": {"effective_coordination_number": 4.2, "oxygen_bond_angstrom": 1.785, "share_of_its_oxygens_on_Si": 0.38, "share_of_its_oxygens_on_Hf": 0.62}, "Dy": {"effective_coordination_number": 5.19, "oxygen_bond_angstrom": 2.256, "share_of_its_oxygens_on_Si": 0.5, "share_of_its_oxygens_on_Hf": 0.67}}, "Si_O_Si_bridges": 44, "oxygens_on_one_Si": 8, "O_O_bonds": 0}, "structure_from_the_learned_potentials": {"cell_angstrom": [10.5, 10.5, 28.0], "elements": "O O O O O Si Si O Si Si Si Si O O O O O O Si O O O Si O Si Si O Si Si O O O O O O Si O O O O Si O O O O Si Si Si O O O Si Si Si O O O O O O O Si O O O Si O O Si Si O O Hf Hf O Hf Hf O Hf O O O O O Hf O O O O Hf O O Hf Hf Hf Hf Hf O Hf O O Hf Hf O O O O O O O O Hf O O Hf O Hf O O O O O Hf O O Hf O O O O O Hf O O O O Hf O Hf O O O Hf O O O Dy O O Dy Al Al O O", "tags": "1110001010101101001111000100110001011100111010110101001111011100011100002121211222111211111221211111222121112222222222212111111221222111211212221111111111", "positions_angstrom": [[7.061, 0.551, 9.59], [0.826, 8.043, 9.225], [10.322, 8.874, 12.733], [3.056, 2.138, 5.419], [9.836, 2.84, 7.712], [6.588, 8.017, 8.668], [0.432, 7.409, 12.757], [6.633, 6.939, 7.464], [2.466, 8.221, 9.276], [5.746, 5.693, 6.976], [8.006, 3.544, 12.213], [9.728, 3.36, 6.157], [9.236, 9.943, 10.637], [4.233, 4.381, 13.274], [7.892, 8.933, 8.514], [2.883, 0.667, 11.284], [4.562, 0.267, 6.586], [6.863, 2.815, 7.652], [7.576, 6.456, 11.077], [2.116, 3.061, 11.591], [7.152, 4.855, 11.592], [6.503, 7.204, 10.09], [1.737, 2.535, 6.252], [1.404, 1.349, 7.329], [3.181, 6.99, 6.832], [0.037, 6.696, 9.786], [0.522, 5.616, 8.661], [4.098, 9.515, 7.453], [9.719, 10.289, 12.157], [4.046, 9.793, 13.269], [2.936, 9.624, 8.604], [5.341, 8.984, 8.342], [10.031, 4.957, 6.282], [0.402, 0.92, 12.166], [1.696, 6.51, 6.431], [1.545, 1.587, 11.189], [2.983, 8.112, 10.794], [2.028, 7.503, 13.208], [3.284, 7.019, 8.466], [5.412, 4.876, 8.338], [4.032, 0.673, 12.478], [0.754, 1.679, 9.763], [7.336, 2.889, 13.565], [1.871, 3.975, 7.021], [1.521, 4.478, 13.599], [6.883, 3.196, 6.057], [10.403, 4.722, 13.663], [2.761, 4.229, 12.522], [3.531, 8.483, 6.33], [2.858, 5.517, 11.502], [0.426, 2.668, 5.297], [3.081, 7.039, 11.97], [5.512, 3.273, 8.452], [0.095, 1.511, 8.284], [8.933, 6.516, 10.133], [8.478, 0.23, 13.041], [0.574, 6.666, 11.318], [10.175, 6.349, 13.7], [6.562, 4.777, 5.927], [5.537, 2.73, 9.95], [9.089, 1.368, 15.496], [8.429, 10.241, 9.27], [9.449, 0.382, 8.186], [4.343, 6.039, 6.252], [8.344, 2.953, 5.449], [6.468, 1.599, 10.66], [5.538, 0.933, 11.79], [4.453, 7.142, 12.787], [0.892, 5.282, 7.122], [4.426, 1.811, 6.21], [4.299, 2.592, 7.633], [5.72, 2.302, 5.362], [7.42, 1.824, 22.273], [0.781, 2.74, 18.716], [2.167, 0.68, 22.693], [9.202, 5.529, 17.44], [3.919, 1.831, 22.273], [4.85, 1.943, 17.065], [5.869, 5.952, 13.503], [2.164, 5.934, 22.701], [0.417, 3.084, 20.694], [9.167, 8.374, 22.642], [0.137, 9.389, 16.926], [7.429, 9.245, 16.947], [0.423, 8.229, 18.516], [5.672, 0.68, 22.696], [2.4, 1.77, 18.45], [5.598, 9.548, 18.962], [6.041, 4.761, 15.144], [9.067, 10.498, 17.206], [9.153, 4.268, 19.098], [0.415, 5.609, 20.886], [3.915, 7.084, 22.27], [5.387, 5.969, 16.649], [9.168, 9.742, 21.164], [2.078, 5.604, 17.381], [7.288, 7.982, 18.546], [5.782, 3.947, 18.947], [7.521, 2.981, 18.595], [5.411, 7.036, 18.456], [9.165, 5.932, 22.703], [0.416, 1.827, 22.274], [5.668, 9.745, 21.168], [7.291, 1.128, 18.052], [5.667, 5.936, 22.7], [2.161, 6.979, 18.784], [4.178, 9.462, 16.715], [9.76, 1.831, 17.85], [7.42, 0.359, 20.875], [5.666, 3.122, 22.648], [9.168, 3.119, 22.656], [2.166, 9.748, 21.164], [2.164, 8.375, 22.636], [0.416, 8.335, 20.683], [7.418, 7.081, 22.273], [0.416, 0.362, 20.878], [9.167, 4.491, 21.181], [7.426, 3.082, 20.694], [5.663, 8.376, 22.642], [2.122, 9.453, 19.049], [3.918, 8.336, 20.684], [9.146, 7.039, 18.807], [3.937, 3.056, 18.453], [2.222, 4.308, 19.031], [0.368, 6.609, 16.964], [5.793, 0.143, 17.011], [0.492, 3.962, 17.114], [7.422, 8.331, 20.686], [3.916, 5.608, 20.887], [6.378, 0.862, 15.168], [3.92, 0.362, 20.88], [5.667, 4.496, 21.178], [2.169, 3.122, 22.648], [3.747, 1.836, 13.554], [9.745, 4.171, 14.989], [3.437, 6.94, 16.586], [0.415, 7.083, 22.27], [3.842, 4.446, 16.947], [3.77, 8.379, 18.456], [9.166, 0.675, 22.694], [9.162, 9.577, 19.049], [7.419, 5.608, 20.886], [2.164, 4.495, 21.177], [3.919, 3.084, 20.691], [9.542, 4.044, 12.423], [8.129, 3.755, 16.872], [5.107, 2.774, 14.845], [7.839, 2.364, 11.131], [7.375, 7.022, 12.575], [3.749, 8.401, 14.738], [9.582, 2.922, 16.209], [7.835, 1.258, 14.242], [5.58, 7.217, 15.064], [7.397, 6.367, 17.136]]}, "structure_after_r2SCAN": {"cell_angstrom": [10.5, 10.5, 28.0], "elements": "O O O O O Si Si O Si Si Si Si O O O O O O Si O O O Si O Si Si O Si Si O O O O O O Si O O O O Si O O O O Si Si Si O O O Si Si Si O O O O O O O Si O O O Si O O Si Si O O Hf Hf O Hf Hf O Hf O O O O O Hf O O O O Hf O O Hf Hf Hf Hf Hf O Hf O O Hf Hf O O O O O O O O Hf O O Hf O Hf O O O O O Hf O O Hf O O O O O Hf O O O O Hf O Hf O O O Hf O O O Dy O O Dy Al Al O O", "tags": "1110001010101101001111000100110001011100111010110101001111011100011100002121211222111211111221211111222121112222222222212111111221222111211212221111111111", "positions_angstrom": [[7.098, 0.544, 9.635], [0.849, 8.067, 9.2], [10.431, 8.926, 12.71], [3.056, 2.138, 5.419], [9.836, 2.84, 7.712], [6.588, 8.017, 8.668], [0.539, 7.462, 12.716], [6.633, 6.939, 7.464], [2.482, 8.228, 9.268], [5.746, 5.693, 6.976], [8.133, 3.634, 12.104], [9.728, 3.36, 6.157], [9.316, 9.945, 10.614], [4.381, 4.465, 13.168], [7.892, 8.933, 8.514], [3.026, 0.781, 11.197], [4.562, 0.267, 6.586], [6.863, 2.815, 7.652], [7.649, 6.52, 11.027], [2.207, 3.141, 11.482], [7.241, 4.929, 11.524], [6.512, 7.219, 10.088], [1.737, 2.535, 6.252], [1.404, 1.349, 7.329], [3.181, 6.99, 6.832], [0.08, 6.725, 9.763], [0.522, 5.616, 8.661], [4.098, 9.515, 7.453], [9.842, 10.333, 12.109], [4.11, 9.917, 13.214], [2.936, 9.624, 8.604], [5.341, 8.984, 8.342], [10.031, 4.957, 6.282], [0.551, 0.938, 12.121], [1.696, 6.51, 6.431], [1.65, 1.648, 11.123], [3.016, 8.18, 10.778], [2.136, 7.539, 13.167], [3.284, 7.019, 8.466], [5.412, 4.876, 8.338], [4.123, 0.801, 12.44], [0.784, 1.713, 9.742], [7.492, 3.001, 13.471], [1.871, 3.975, 7.021], [1.667, 4.572, 13.475], [6.883, 3.196, 6.057], [10.55, 4.785, 13.519], [2.903, 4.288, 12.414], [3.531, 8.483, 6.33], [2.993, 5.589, 11.406], [0.426, 2.668, 5.297], [3.188, 7.094, 11.93], [5.512, 3.273, 8.452], [0.095, 1.511, 8.284], [8.978, 6.603, 10.078], [8.614, 0.325, 12.983], [0.637, 6.685, 11.288], [10.285, 6.403, 13.662], [6.562, 4.777, 5.927], [5.563, 2.744, 9.952], [9.236, 1.504, 15.412], [8.452, 10.229, 9.276], [9.449, 0.382, 8.186], [4.343, 6.039, 6.252], [8.344, 2.953, 5.449], [6.551, 1.661, 10.654], [5.666, 1.06, 11.853], [4.569, 7.232, 12.727], [0.892, 5.282, 7.122], [4.426, 1.811, 6.21], [4.299, 2.592, 7.633], [5.72, 2.302, 5.362], [7.696, 2.026, 22.159], [1.001, 2.975, 18.595], [2.443, 0.883, 22.578], [9.448, 5.723, 17.331], [4.196, 2.033, 22.158], [5.066, 2.097, 16.991], [5.995, 6.037, 13.417], [2.44, 6.136, 22.586], [0.693, 3.286, 20.58], [9.443, 8.576, 22.528], [0.384, 9.568, 16.796], [7.677, 9.426, 16.84], [0.677, 8.43, 18.4], [5.948, 0.882, 22.582], [2.612, 1.995, 18.34], [5.863, 9.731, 18.852], [6.212, 4.865, 15.059], [9.311, 10.666, 17.091], [9.432, 4.449, 18.986], [0.691, 5.812, 20.772], [4.191, 7.286, 22.156], [5.638, 6.112, 16.561], [9.444, 9.944, 21.05], [2.315, 5.799, 17.284], [7.533, 8.163, 18.431], [6.037, 4.151, 18.818], [7.769, 3.163, 18.488], [5.673, 7.213, 18.362], [9.441, 6.134, 22.589], [0.692, 2.029, 22.159], [5.945, 9.947, 21.053], [7.528, 1.318, 17.936], [5.943, 6.138, 22.586], [2.403, 7.166, 18.698], [4.432, 9.609, 16.603], [10.006, 2.012, 17.73], [7.696, 0.561, 20.761], [5.943, 3.325, 22.533], [9.444, 3.321, 22.542], [2.442, 9.95, 21.05], [2.44, 8.578, 22.522], [0.692, 8.538, 20.569], [7.694, 7.283, 22.158], [0.692, 0.564, 20.764], [9.443, 4.693, 21.067], [7.703, 3.284, 20.58], [5.939, 8.579, 22.528], [2.394, 9.648, 18.928], [4.194, 8.538, 20.57], [9.392, 7.23, 18.693], [4.172, 3.246, 18.349], [2.465, 4.516, 18.926], [0.616, 6.807, 16.87], [6.026, 0.306, 16.912], [0.707, 4.173, 16.979], [7.698, 8.533, 20.572], [4.192, 5.811, 20.773], [6.519, 1.012, 15.055], [4.197, 0.564, 20.766], [5.943, 4.699, 21.064], [2.445, 3.324, 22.534], [3.797, 1.97, 13.501], [9.932, 4.163, 14.819], [3.694, 7.104, 16.539], [0.691, 7.285, 22.156], [4.058, 4.602, 16.836], [4.025, 8.548, 18.349], [9.442, 0.878, 22.58], [9.441, 9.778, 18.939], [7.695, 5.81, 20.772], [2.44, 4.697, 21.062], [4.195, 3.286, 20.576], [9.669, 4.155, 12.263], [8.364, 3.949, 16.781], [5.232, 2.892, 14.766], [7.937, 2.457, 11.024], [7.506, 7.098, 12.52], [3.918, 8.497, 14.669], [9.785, 3.052, 16.118], [7.988, 1.389, 14.156], [5.758, 7.327, 14.97], [7.645, 6.559, 17.012]]}, "notes_on_the_results": {"known_limit": "Where our DFT code holds a lanthanide's 4f shell in the core, it uses pslibrary's PAW files with an added f projector. That projector was set by agreement with VASP, so a repeat in VASP isn't wholly independent. "}, "run_times": ["melt and quench of 2 cells with the learned potential PET-MAD, 64 runs (154 atoms): 1,965 to 4,939 s each on 4 vCPUs (AMD EPYC, Intel Xeon).", "r²SCAN relaxation in our DFT code, 126 runs (154 atoms): 100 to 594 s each on 16 vCPUs (AMD EPYC, Intel Xeon).", "HSE06 single point in our DFT code, 4 runs (154 atoms): 413 to 609 s each on 16 vCPUs (AMD EPYC)."]}